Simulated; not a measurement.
{"formula": "ScCu2", "space_group": "I4/mmm", "property": "the formation energy and the cohesive energy", "method": {"name": "the RPA on formation and cohesion, starting from the crystal as relaxed in r²SCAN", "program": "VASP 6.6.1", "as_run": ["VASP calculated the energy by the RPA, with exact exchange, on r²SCAN's orbitals, for the structure that r²SCAN relaxed, and moved no atom."], "by_quantity": ["formation energy, cohesive energy: RPA"], "in_general": "Exact exchange plus correlation in the random-phase approximation (RPA), on r²SCAN's orbitals, for the relaxed crystal, its elements and most free atoms, without vibrations. It takes metals and magnets. In our tests it missed 41 measured formation enthalpies by 0.05 eV per atom on average, and r²SCAN by 0.07. Twelve light insulators' cohesive energies were 0.1 to 0.4 eV per atom below the measurements in Goldzak et al. (2022). VASP gives the exchange and correlation energies. In a second check, our DFT code repeats them for the crystal and most elements, but no free atom. Our own scripts combine and extrapolate runs with several cutoffs, k-meshes, boxes and frozen cores.", "caveats": ["The error is judged from the changes with the k-mesh and from tests against a second program. The cohesive energy's error also has an allowance for the free atoms, which is largest, and partly a guess, for an open d shell. Both errors leave out the RPA's own error.", "The RPA's orbitals, r²SCAN's and not PBEsol's, were chosen here partly because they matched measured energies and volumes slightly better, in tests that may have included this crystal."]}, "notes": ["VASP calculated the energy by the RPA, with exact exchange, on r²SCAN's orbitals, for the structure that r²SCAN relaxed, and moved no atom.", "The error is judged from the changes with the k-mesh and from tests against a second program. The cohesive energy's error also has an allowance for the free atoms, which is largest, and partly a guess, for an open d shell. Both errors leave out the RPA's own error. Between two forms of one formula the elements cancel, which usually leaves an error of 0.01 to 0.025 eV per atom. The calculations went as far as 216 k-points for ScCu₂, with reduced cutoffs on the finest mesh."], "structure": {"cell": {"a": 3.269, "c": 8.327}, "sites": [["Sc", "2a", 0, 0, 0], ["Cu", "4e", 0, 0, 0.3253]], "relaxed_in": "r²SCAN", "starting_structure": "a calculated one from the Materials Project"}, "values": {"formation_energy_by_the_RPA_in_eV_per_atom": -0.26, "cohesive_energy_by_the_RPA_in_eV_per_atom": 3.74}, "notes_on_the_results": {"notes": ["Formation energy by the RPA: −0.26 ± 0.03 eV per atom, from hcp Sc (space group P6_3/mmc) and fcc Cu (space group Fm-3m), whose energies were found beforehand. Solid Sc and Cu are as r²SCAN+rVV10 relaxed them.", "r²SCAN itself gives a formation energy of −0.245 eV per atom. From the RPA's forms of the elements, without the false moments that it gives metallic Sc, it would give about −0.26.", "Cohesive energy by the RPA: 3.74 ± 0.12 eV per atom, from free atoms, without zero-point motion. For comparison, it gives 3.9 ± 0.3 for hcp Sc and 3.26 for fcc Cu, in eV per atom.", "r²SCAN itself gives a cohesive energy of 4.18 eV per atom."], "on_the_method": {"uncertainty_of_the_calculation": {"formation energy": "0.03 eV per atom", "cohesive energy": "0.12 eV per atom"}}}, "run_times": {"this_calculation": ["Choice of k-meshes: 1 s on 4 vCPUs (AMD EPYC).", "VASP, r²SCAN ground state (3 atoms, 18×18×18 k-mesh): 2.2 min on 16 vCPUs (AMD EPYC).", "VASP, RPA@r²SCAN total energy with its ground state (3 atoms, 3×3×3 k-mesh, 540 eV cutoff, all bands, 360 eV response cutoff): 7.0 min on 32 vCPUs (Intel Xeon).", "VASP, RPA@r²SCAN total energy at reduced cutoffs with its ground state, 2 runs (3 atoms, 400 eV cutoff, bands to 220 eV, 150 eV response cutoff): 60 s (3×3×3 k-mesh) and 3.2 min (4×4×4 k-mesh) on 16 vCPUs.", "VASP, RPA@r²SCAN total energy at reduced cutoffs with its ground state (3 atoms, 6×6×6 k-mesh, 400 eV cutoff, bands to 220 eV, 150 eV response cutoff): 9.0 min on 32 vCPUs (Intel Xeon).", "Together these used 10 vCPU-hours."]}}